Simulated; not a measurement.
{"series": "Ions by the loss of Br from ZrClₙBr, in the gas", "what_changes": "the number of Cl ligands, n", "about": "These values are gathered from the members' own records, and the series may have further members that aren't given here. A pair of members is compared in the methods that have both. The methods disagree on it if two put it in opposite orders, each by more than any stated margin, and it's otherwise too close to tell if one is within that margin. Signs are counted likewise. A percentage is null where the mean size is within the margin. Agreement between methods doesn't show that they're right.", "quantities": [{"quantity": "the threshold at 0 K of dissociative attachment, with the electron on what is lost, in eV", "methods_and_checks": ["A threshold is the least energy that an electron has to bring for the parts at rest, with no barrier or resonance calculated, and a negative one means that the step gives out energy. Single points in PySCF, in a triple-zeta basis with diffuse functions (quadruple zeta for CCSD(T)), on ωB97X-D3(BJ) structures, with a shared spin–orbit shift and, unless the value is vertical, zero-point energy. A member may never have been made. Each ion has the lowest form that any start reached. Other isomers weren't searched for, and may lie lower. Thresholds of attachment aren't checked against measurements."], "members": [{"member": "e⁻ + ZrBr → Zr + Br⁻", "note": "The doublet of ZrBr lies too close to its quartet to be sure of its spin. One determinant may give only part of the spin–orbit lowering of the free Zr, so thresholds that produce it may be too high.", "ωB97M-V": 0.67, "PBE0-D3(BJ)": 1.12, "r²SCAN-D4": 1.14, "B2GP-PLYP-D3(BJ)": 0.79, "CCSD(T)": 0.56}, {"member": "e⁻ + ZrClBr → ZrCl + Br⁻", "note": "The doublet of ZrCl lies too close to its quartet to be sure of its spin.", "ωB97M-V": 1.39, "PBE0-D3(BJ)": 1.36, "r²SCAN-D4": 1.33, "B2GP-PLYP-D3(BJ)": 1.59, "CCSD(T)": 1.52}, {"member": "e⁻ + ZrCl2Br → ZrCl2 + Br⁻", "ωB97M-V": 1.28, "PBE0-D3(BJ)": 1.3, "r²SCAN-D4": 1.32, "B2GP-PLYP-D3(BJ)": 1.42, "CCSD(T)": 1.34}, {"member": "e⁻ + ZrCl3Br → ZrCl3 + Br⁻", "ωB97M-V": 0.86, "PBE0-D3(BJ)": 0.94, "r²SCAN-D4": 0.97, "B2GP-PLYP-D3(BJ)": 1.08, "CCSD(T)": 0.94}], "agreement": {"margin": 0.05, "all methods": {"on_each_member's_sign": {"agree": 4, "disagree": 0}, "on_each_pair's_order": {"agree": 4, "disagree": 1, "too_close_to_tell": 1}}, "PBE0-D3(BJ) against ωB97M-V": {"on_each_member's_sign": {"agree": 4, "disagree": 0}, "on_each_pair's_order": {"agree": 5, "disagree": 1}, "mean_difference": 0.13, "mean_absolute_difference_as_percent_of_the_mean_size": 13.8, "mean_absolute_difference_in_changes_between_members_as_percent_of_their_mean_size": 58.1}, "r²SCAN-D4 against ωB97M-V": {"on_each_member's_sign": {"agree": 4, "disagree": 0}, "on_each_pair's_order": {"agree": 4, "disagree": 1, "too_close_to_tell": 1}, "mean_difference": 0.14, "mean_absolute_difference_as_percent_of_the_mean_size": 16.2, "mean_absolute_difference_in_changes_between_members_as_percent_of_their_mean_size": 64.3}, "B2GP-PLYP-D3(BJ) against ωB97M-V": {"on_each_member's_sign": {"agree": 4, "disagree": 0}, "on_each_pair's_order": {"agree": 6, "disagree": 0}, "mean_difference": 0.17, "mean_absolute_difference_as_percent_of_the_mean_size": 16.2, "mean_absolute_difference_in_changes_between_members_as_percent_of_their_mean_size": 14.0}, "CCSD(T) against ωB97M-V": {"on_each_member's_sign": {"agree": 4, "disagree": 0}, "on_each_pair's_order": {"agree": 6, "disagree": 0}, "mean_difference": 0.04, "mean_absolute_difference_as_percent_of_the_mean_size": 9.0, "mean_absolute_difference_in_changes_between_members_as_percent_of_their_mean_size": 28.7}}}, {"quantity": "the threshold at 0 K of dissociative ionisation, in eV", "methods_and_checks": ["A threshold is the least energy that an electron has to bring for the parts at rest, with no barrier or resonance calculated, and a negative one means that the step gives out energy. Single points in PySCF, in a triple-zeta basis with diffuse functions (quadruple zeta for CCSD(T)), on ωB97X-D3(BJ) structures, with a shared spin–orbit shift and, unless the value is vertical, zero-point energy. A member may never have been made. Each ion has the lowest form that any start reached. Other isomers weren't searched for, and may lie lower. The check that follows covers only the members that are marked as within it. On 16 measured thresholds of dissociative ionisation (of halomethanes, three hydrides and three carbonyls), ωB97M-V is off by a mean of 0.25 eV (2.1%), which passes the limit of 3% that was set beforehand, as do its trends."], "members": [{"member": "e⁻ + ZrBr → Zr⁺ + Br + 2 e⁻", "note": "The spin–orbit shift, which is only rough for a transition metal's ions, is 0.15 eV for this value. The doublet of ZrBr lies too close to its quartet to be sure of its spin. Its own record has more doubts.", "ωB97M-V": 10.46, "PBE0-D3(BJ)": 10.7, "r²SCAN-D4": 10.82, "B2GP-PLYP-D3(BJ)": 10.54, "CCSD(T)": 10.45}, {"member": "e⁻ + ZrClBr → ZrCl⁺ + Br + 2 e⁻", "ωB97M-V": 11.14, "PBE0-D3(BJ)": 11.25, "r²SCAN-D4": 11.32, "B2GP-PLYP-D3(BJ)": 11.29, "CCSD(T)": 11.26}, {"member": "e⁻ + ZrCl2Br → ZrCl2⁺ + Br + 2 e⁻", "ωB97M-V": 11.72, "PBE0-D3(BJ)": 11.78, "r²SCAN-D4": 11.85, "B2GP-PLYP-D3(BJ)": 11.89, "CCSD(T)": 11.86}, {"member": "e⁻ + ZrCl3Br → ZrCl3⁺ + Br + 2 e⁻", "ωB97M-V": 11.98, "PBE0-D3(BJ)": 12.02, "r²SCAN-D4": 12.07, "B2GP-PLYP-D3(BJ)": 12.14, "CCSD(T)": 12.08}], "agreement": {"margin": 0.05, "all methods": {"on_each_member's_sign": {"agree": 4, "disagree": 0}, "on_each_pair's_order": {"agree": 6, "disagree": 0}}, "PBE0-D3(BJ) against ωB97M-V": {"on_each_member's_sign": {"agree": 4, "disagree": 0}, "on_each_pair's_order": {"agree": 6, "disagree": 0}, "mean_difference": 0.112, "mean_absolute_difference_as_percent_of_the_mean_size": 1.0, "mean_absolute_difference_in_changes_between_members_as_percent_of_their_mean_size": 12.6}, "r²SCAN-D4 against ωB97M-V": {"on_each_member's_sign": {"agree": 4, "disagree": 0}, "on_each_pair's_order": {"agree": 6, "disagree": 0}, "mean_difference": 0.19, "mean_absolute_difference_as_percent_of_the_mean_size": 1.7, "mean_absolute_difference_in_changes_between_members_as_percent_of_their_mean_size": 16.7}, "B2GP-PLYP-D3(BJ) against ωB97M-V": {"on_each_member's_sign": {"agree": 4, "disagree": 0}, "on_each_pair's_order": {"agree": 6, "disagree": 0}, "mean_difference": 0.14, "mean_absolute_difference_as_percent_of_the_mean_size": 1.2, "mean_absolute_difference_in_changes_between_members_as_percent_of_their_mean_size": 5.4}, "CCSD(T) against ωB97M-V": {"on_each_member's_sign": {"agree": 4, "disagree": 0}, "on_each_pair's_order": {"agree": 6, "disagree": 0}, "mean_difference": 0.0875, "mean_absolute_difference_as_percent_of_the_mean_size": 0.8, "mean_absolute_difference_in_changes_between_members_as_percent_of_their_mean_size": 9.1}}}, {"quantity": "the threshold at 0 K of dissociative attachment, with the electron on what remains, in eV", "methods_and_checks": ["A threshold is the least energy that an electron has to bring for the parts at rest, with no barrier or resonance calculated, and a negative one means that the step gives out energy. Single points in PySCF, in a triple-zeta basis with diffuse functions (quadruple zeta for CCSD(T)), on ωB97X-D3(BJ) structures, with a shared spin–orbit shift and, unless the value is vertical, zero-point energy. A member may never have been made. Each ion has the lowest form that any start reached. Other isomers weren't searched for, and may lie lower. Thresholds of attachment aren't checked against measurements."], "members": [{"member": "e⁻ + ZrBr → Zr⁻ + Br", "note": "The spin–orbit shift, which is only rough for a transition metal's ions, is 0.15 eV for this value. The doublet of ZrBr lies too close to its quartet to be sure of its spin. Its own record has more doubts.", "ωB97M-V": 3.61, "PBE0-D3(BJ)": 3.77, "r²SCAN-D4": 3.79, "B2GP-PLYP-D3(BJ)": 3.83, "CCSD(T)": 3.51}, {"member": "e⁻ + ZrClBr → ZrCl⁻ + Br", "note": "In the reference determinant of B2GP-PLYP-D3(BJ), ZrCl⁻ is a mixture of spins (⟨S²⟩ is 2.22, against 2.00 for a pure triplet), which makes B2GP-PLYP-D3(BJ) less sure.", "ωB97M-V": 3.49, "PBE0-D3(BJ)": 3.68, "r²SCAN-D4": 3.75, "B2GP-PLYP-D3(BJ)": 3.75, "CCSD(T)": 3.49}, {"member": "e⁻ + ZrCl2Br → ZrCl2⁻ + Br", "ωB97M-V": 2.96, "PBE0-D3(BJ)": 3.29, "r²SCAN-D4": 3.32, "B2GP-PLYP-D3(BJ)": 3.19, "CCSD(T)": 3.02}, {"member": "e⁻ + ZrCl3Br → ZrCl3⁻ + Br", "note": "The methods disagree on the spin of ZrCl3⁻: the triplet is lower in PBE0-D3(BJ), by up to 0.02 eV. The relaxed ZrCl3⁻ is taken as the singlet in every method. In the reference determinant of B2GP-PLYP-D3(BJ), ZrCl3⁻ is a mixture of spins (⟨S²⟩ is 0.62, against 0.00 for a pure singlet), which makes B2GP-PLYP-D3(BJ) less sure.", "ωB97M-V": 2.67, "PBE0-D3(BJ)": 2.92, "r²SCAN-D4": 3.01, "B2GP-PLYP-D3(BJ)": 3.01, "CCSD(T)": 2.75}], "agreement": {"margin": 0.05, "all methods": {"on_each_member's_sign": {"agree": 4, "disagree": 0}, "on_each_pair's_order": {"agree": 5, "disagree": 0, "too_close_to_tell": 1}}, "PBE0-D3(BJ) against ωB97M-V": {"on_each_member's_sign": {"agree": 4, "disagree": 0}, "on_each_pair's_order": {"agree": 6, "disagree": 0}, "mean_difference": 0.233, "mean_absolute_difference_as_percent_of_the_mean_size": 7.3, "mean_absolute_difference_in_changes_between_members_as_percent_of_their_mean_size": 17.0}, "r²SCAN-D4 against ωB97M-V": {"on_each_member's_sign": {"agree": 4, "disagree": 0}, "on_each_pair's_order": {"agree": 5, "disagree": 0, "too_close_to_tell": 1}, "mean_difference": 0.285, "mean_absolute_difference_as_percent_of_the_mean_size": 9.0, "mean_absolute_difference_in_changes_between_members_as_percent_of_their_mean_size": 18.5}, "B2GP-PLYP-D3(BJ) against ωB97M-V": {"on_each_member's_sign": {"agree": 4, "disagree": 0}, "on_each_pair's_order": {"agree": 6, "disagree": 0}, "mean_difference": 0.262, "mean_absolute_difference_as_percent_of_the_mean_size": 8.2, "mean_absolute_difference_in_changes_between_members_as_percent_of_their_mean_size": 11.6}, "CCSD(T) against ωB97M-V": {"on_each_member's_sign": {"agree": 4, "disagree": 0}, "on_each_pair's_order": {"agree": 5, "disagree": 0, "too_close_to_tell": 1}, "mean_difference": 0.01, "mean_absolute_difference_as_percent_of_the_mean_size": 1.9, "mean_absolute_difference_in_changes_between_members_as_percent_of_their_mean_size": 17.9}}}]}